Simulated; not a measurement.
{"formula": "AgP3Se6", "space_group": "C2", "property": "large polarons", "method": {"name": "r²SCAN+rVV10, by Fröhlich's model and Feynman's solution of it, from the band masses, the Born charges and the vibrations at Γ, with the response to a field in r²SCAN", "program": "dft", "known_error": "In our tests on six simple semiconductors and halides, the electrons' coupling lay within 20% of the value that follows from measurements in five (listed by Devreese, arXiv:cond-mat/0004497) and was half of it in CuCl (whose measured phonon we took from memory), and holes, edges of d or f bands and compounds of Pb, Bi or Po weren't tested."}, "notes": ["Spin–orbit coupling is left out. Where an edge is made of the levels of Se, other than s levels, it can change that carrier's mass severalfold, and the other values change with the mass.", "Masses are in electron masses, at the polar phonons' energy from each band edge, and α is the Fröhlich coupling. The model leaves out short-range forces, which can trap a carrier whatever its α.", "Here k is in the reciprocal vectors of the cell that is given.", "The remaining notes are on the crystal's structure and ground state.", "r²SCAN+rVV10 puts Cu's and Ag's filled d levels too high, so such a compound's gap is typically 0.6 to 1.1 eV too narrow, and can close."], "caution": "Some of these results are doubtful; see the notes after them.", "structure": {"cell": {"a": 6.254, "b": 11.385, "c": 6.98, "beta": 105.9}, "sites": [["Ag", "2a", 0, 0, 0], ["P", "2a", 0, 0.3367, 0], ["P", "4c", 0.0501, 0.6828, 0.1655], ["Se", "4c", 0.2197, 0.5225, 0.2793], ["Se", "4c", 0.2402, 0.341, 0.747], ["Se", "4c", 0.224, 0.1976, 0.2397]], "relaxed_in": "r²SCAN+rVV10", "starting_structure": "a calculated one, made by putting other elements into a structure from the Materials Project or the Crystallography Open Database and relaxing it with the learned potential PET-OMat"}, "values": {"electron_frohlich_coupling": null, "electron_polaron_binding_meV": null, "electron_polaron_mass_m_e": null, "hole_frohlich_coupling": null, "hole_polaron_binding_meV": null, "hole_polaron_mass_m_e": null, "mean_longitudinal_polar_phonon_meV": null}, "ground_state": {"method": "r²SCAN+rVV10", "program": "dft", "energy_above_hull_meV_per_atom": 13, "magnetic_order": "none"}, "notes_on_the_results": {"notes": ["A polar vibration is so soft that the coupling depends on small errors in the forces. The lowest polar one lies at 19 cm⁻¹, and its kinetic energy is 77% Ag and 20% Se. Adding (2.5 meV)² to the square of each vibration's energy changes the coupling by more than our limit of 8%.", "ε∞ is 10.08 and ε₀ is 41.1, and 1/ε∞ − 1/ε₀, as a mean over directions, is 0.0691. The longitudinal polar modes that screen most lie between 4 and 41 meV. One mean stands for them only roughly. Of all this, only ε∞ counts as a value.", "Electrons, at a point near k = (0.36, 1, −0.32): the conductivity mass is 0.59, and α uses ⟨√m⟩² = 0.60. Summed over the polar modes, α is 1.79, and with a mean phonon of 15 meV the length √(ħ/2mω) is 20.6 Å. The polaron is bound by 27.5 meV, and its mass is 0.82. None of these numbers for the electrons counts as a value, since they rest on that soft vibration.", "Holes, at the zone-boundary point k = (0, 0, 0.5): the conductivity mass is 0.64, and α uses ⟨√m⟩² = 0.71. Summed over the polar modes, α is 1.89, and with a mean phonon of 15 meV the length √(ħ/2mω) is 18.7 Å. The polaron is bound by 29.8 meV, and its mass is 0.99. With the band's anisotropy, the coupling is taken to add to the polaron's mass as α = 2.21 would in a round band. By direction and band, the masses run from about 0.35 to 1.2 or more, so one mass stands for them only roughly. None of these numbers for the holes counts as a value, since they rest on that soft vibration.", "The lowest vibration at Γ, at 19 cm⁻¹, is too near zero to tell whether the crystal would distort.", "With so narrow a calculated gap, ε∞ and a light band's mass can be far off, and the polarons' values with them.", "The remaining notes are on the crystal's structure and ground state.", "The crystal's relaxation moved far from the starting structure."]}, "run_times": {"this_property": ["r²SCAN+rVV10 finite-difference Γ-point phonons with their ground state, 2 runs (10 atoms): 3.0 min (100 k-points) and 8.5 min (448 k-points) on 16 vCPUs (AMD EPYC).", "r²SCAN DFPT permittivity and Born charges with their ground state (10 atoms, 100 k-points, further k-points of its own for the field's response): 56 s on 16 vCPUs (Intel Xeon).", "r²SCAN+rVV10 single point with band energies, 2 runs (10 atoms, 45 k-points): 15 s (bands at 105 k-points) and 19 s (bands at 196 k-points) on 16 vCPUs (AMD EPYC).", "Together these used 3.5 vCPU-hours."]}}